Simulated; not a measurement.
{"formula": "LaYCu2O2Te2", "space_group": "P4mm", "property": "Seebeck coefficient against doping and temperature", "of": {"carriers": "holes"}, "method": {"name": "Boltzmann equation at a constant relaxation time, on r²SCAN's bands with spin–orbit coupling", "program": "The DFT code and BoltzTraP2 26.3.1", "known_error": "In our only tests with gaps over 1 eV in r²SCAN, on three oxides and TiCoSb, whose gaps reach 2.2 eV, it fell short of all 14 measured coefficients, typically by a third. Our checks add no k-points between the lines that a note describes, so a value can occasionally be off by several times what they show, above all where many bands cross near an edge, as in a supercell."}, "notes": ["Each mass is that of one parabolic band with as many holes and the same conductivity or Seebeck coefficient.", "The values without an axis are for grains of all orientations side by side.", "While one sign of carrier conducts, the coefficient depends on how the relaxation time changes with energy, and not on its length. The second set of values has scattering in proportion to the density of states, which in doped crystals missed measurements by more, nearly always falling short, and sometimes had the wrong sign.", "Doping only moves the Fermi level in the static crystal's bands, which is crude at 10²¹ per cm³. Phonon drag and polarons are left out, and whether the crystal can be so doped or so heated isn't calculated.", "The remaining notes are on the crystal's structure and ground state.", "r²SCAN puts Cu's and Ag's filled d levels too high, so such a compound's gap is typically 0.6 to 1.1 eV too narrow, and can close.", "With spin–orbit coupling a gap in r²SCAN is usually too narrow, so it needn't be nearer the real one than the gap without."], "values": {"net_doping_per_cm3": [1e+18, 1e+19, 1e+20, 1e+21], "seebeck_coefficient_microvolt_per_K": {"300 K": [433, 244, 110, 46], "600 K": [568, 373, 201, 87], "900 K": [648, 454, 267, 120]}, "seebeck_coefficient_with_scattering_by_density_of_states_microvolt_per_K": {"300 K": [360, 170, 35, 14], "600 K": [466, 271, 102, 31], "900 K": [539, 344, 161, 54]}, "seebeck_coefficient_by_axis_microvolt_per_K": {"a": {"300 K": [435, 246, 112, 48], "600 K": [571, 376, 204, 89], "900 K": [652, 457, 270, 122]}, "c": {"300 K": [420, 229, 87, 16], "600 K": [534, 339, 165, 33], "900 K": [582, 403, 216, 56]}}, "conductivity_over_relaxation_time_1e18_per_ohm_m_s": {"300 K": [0.052, 0.5, 4.0, 27], "600 K": [0.04, 0.39, 3.6, 27], "900 K": [0.033, 0.33, 3.1, 25]}, "conductivity_over_relaxation_time_by_axis_1e18_per_ohm_m_s": {"a": {"300 K": [0.071, 0.69, 5.6, 39], "600 K": [0.056, 0.55, 5.0, 38], "900 K": [0.047, 0.47, 4.5, 37]}, "c": {"300 K": [0.013, 0.12, 0.83, 3.5], "600 K": [0.0083, 0.081, 0.66, 3.0], "900 K": [0.0057, 0.056, 0.49, 2.6]}}, "undoped_seebeck_coefficient_microvolt_per_K": {"600 K": 228, "900 K": 95}, "undoped_seebeck_coefficient_with_scattering_by_density_of_states_microvolt_per_K": {"600 K": 663, "900 K": 311}, "undoped_seebeck_coefficient_by_axis_microvolt_per_K": {"a": {"600 K": 676, "900 K": 388}, "c": {"600 K": -940, "900 K": -722}}, "undoped_conductivity_over_relaxation_time_1e18_per_ohm_m_s": {"600 K": 1.8e-05, "900 K": 0.0023}, "undoped_conductivity_over_relaxation_time_by_axis_1e18_per_ohm_m_s": {"a": {"600 K": 1.9e-05, "900 K": 0.0025}, "c": {"600 K": 1.5e-05, "900 K": 0.0018}}, "undoped_carriers_of_each_sign_per_cm3": {"600 K": 270000000000000.0, "900 K": 3.8e+16}, "fermi_level_below_the_valence_band_top_eV": {"300 K": [-0.06, 0.0, 0.1, 0.3], "600 K": [-0.2, -0.08, 0.06, 0.28], "900 K": [-0.37, -0.19, 0.0, 0.26]}, "conductivity_mass_in_electron_masses": {"300 K": [0.54, 0.56, 0.7, 1.0], "600 K": [0.71, 0.72, 0.79, 1.1], "900 K": [0.85, 0.85, 0.9, 1.1]}, "seebeck_mass_in_electron_masses": {"300 K": [0.63, 0.65, 0.87, 1.6], "600 K": [0.89, 0.91, 1.0, 1.5], "900 K": [1.1, 1.1, 1.2, 1.5]}, "highest_power_factor_over_relaxation_time_1e10_W_per_m_K2_s": {"300 K": 5.9, "600 K": 20, "900 K": 37}, "doping_at_that_power_factor_per_cm3": {"300 K": 6e+20, "600 K": 8e+20, "900 K": 9e+20}, "seebeck_coefficient_at_that_power_factor_microvolt_per_K": {"300 K": 56, "600 K": 98, "900 K": 128}, "with_a_coefficient_of_at_least_100_microvolt_per_K": {"highest_power_factor_over_relaxation_time_1e10_W_per_m_K2_s": {"300 K": 5.1, "600 K": 20}, "doping_at_that_power_factor_per_cm3": {"300 K": 1e+20, "600 K": 7e+20}, "seebeck_coefficient_at_that_power_factor_microvolt_per_K": {"300 K": 100, "600 K": 101}}, "gap_of_these_bands_eV": 1.31}, "structure": {"cell": {"a": 4.079, "c": 9.401}, "sites": [["La", "1a", 0, 0, 0], ["Y", "1b", 0.5, 0.5, 0.24], ["Cu", "2c", 0.5, 0, 0.6211], ["O", "2c", 0.5, 0, 0.1323], ["Te", "1a", 0, 0, 0.4416], ["Te", "1b", 0.5, 0.5, 0.7997]], "relaxed_in": "r²SCAN", "starting_structure": "a calculated one from the Open Quantum Materials Database"}, "ground_state": {"method": "r²SCAN", "program": "dft", "energy_above_hull_meV_per_atom": 38, "magnetic_order": "none"}, "notes_on_the_results": {"notes": ["The bands have a gap of 1.31 eV, against a gap of 1.50 eV without spin–orbit coupling. r²SCAN puts empty f bands too low and filled ones too high, so these results would be unreliable if the narrow f bands of La lay near a band edge, which this calculation doesn't tell.", "Within 0.3 eV of their top, the valence bands have maxima at Γ (one valley) and at Γ (one valley, 0.29 eV lower).", "The sums count the calculated bands' states within 1.2 eV of the band edges, with BoltzTraP2's limit on the Fermi function's argument (fd._FD_XMAX) set to 60. For the second set, our script finds the mean squared velocity at each energy in bins of 0.005 meV, on up to eight randomly shifted k-meshes.", "BoltzTraP2 interpolated the bands from 756 k-points that symmetry leaves distinct, and misses further points near the edges by about 1 meV. The crystal's lattice planes lie up to 9.4 Å apart, so each k-point near a band edge was put on a line of 16 across the zone, at right angles to those planes. As a check, the sums were repeated with lines of half as many, and with a Fourier series that is smoother from one line to the next, each time with other random shifts. That changes the given tables of Seebeck coefficients and conductivities by 1% or less, with a coefficient's size taken as at least 86 μV/K and at most 500.", "The undoped values hang on the gap, and the coefficient above all on the assumption that electrons and holes have the same relaxation time. At 600 and 900 K they hold only for a perfect crystal, since a real one's defects can outnumber so few carriers. At 300 K so few carriers cross the gap that they aren't given.", "The highest power factor is sought among the dopings of 10¹⁷ to 10²¹ per cm³ that give the coefficient the carriers' own sign, and leave the Fermi level within 0.5 eV of the gap. At 300 and 600 K its coefficient is under 100 μV/K in size, so the carriers' own conduction of heat would leave a poor thermoelectric."]}, "run_times": {"this_property": ["r²SCAN+SOC single point with band energies, 3 runs (8 atoms, 64 k-points): from 12 s (bands at 67 k-points) to 31 s (bands at 107 k-points) on 16 vCPUs, summing to 71 s.", "r²SCAN+SOC single point with band energies, 3 runs (8 atoms, 64 k-points): from 5.0 min (bands at 194 k-points) to 6.9 min (bands at 193 k-points) on 4 vCPUs (Intel Xeon), summing to 19 min.", "BoltzTraP2, band interpolation and Boltzmann transport, 3 runs (8 atoms, 14 bands): from 19 s to 27 s (both of those: 756 irreducible k-points) on 4 vCPUs (AMD EPYC), summing to 70 s.", "BoltzTraP2, band interpolation and search for valleys (8 atoms, 14 bands, 182 irreducible k-points): 3 s on 4 vCPUs (AMD EPYC).", "Together these used 99 vCPU-minutes."]}}